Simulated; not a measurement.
{"film": "amorphous In–Zn oxide (In:Zn = 5:1)", "defect": "one added H", "method": "Plane-wave PAW DFT in VASP 6.6.1, with the potentials In_d, Ga_d_GW, Zn, O and H, at 450 eV, in a periodic amorphous cell of about 72 metal atoms, made self-consistent at the one k-point (¼, ¼, ¼). Each run begins with a rough one in PBEsol, which in a charged cell gives a BRMIX warning, as it starts from neutral atoms. Every run is a single point at a structure that r²SCAN relaxed in our DFT code, in a cell that a learned potential had quenched. A defect's structure is a minimum from a search about one site. It needn't be the lowest there, nor its charge the stable one. The cell has one defect for about 100 O, and a uniform background cancels any charge. Its O are matched to the perfect film's by the least movement, which also names any vacant site, and a distance from the defect is from the nearest of that site and its H. r²SCAN and LAK are meta-GGAs, and HSE06 is a screened hybrid. A shift is a core electron's binding energy, as XPS sees it, less its element's mean in the perfect cell. An initial-state shift has no hole, and is that of the depth of r²SCAN's 1s level, for the metals too. A shift with the hole comes from the cost in total energy of taking an electron from one atom's O 1s, In 3d, Ga 2p or Zn 2p shell and out of the cell, while the valence electrons relax, without spin, and the atoms and the other core electrons are held. That cost less the 1s level's depth is set against its mean over eight O, or two atoms of that metal, drawn at random from the perfect cell, and the difference is added to the initial-state shift. A defect's cell is aligned with the perfect one on the levels of the half of the atoms that lie furthest from the defect. The atoms described are any hydroxyl's O, the nearest metal to any H on metal and, where electrons are trapped, the nearby metal or pair of metals whose spheres gain most s electrons in r²SCAN. Beside an H, those must also match the metals that hold the electrons in our DFT code. If that leaves no O or no metal, the most changed one is added, which is that within 4 Å whose 1s level the defect moves most, up or down. In, Ga and Zn count as bonded to O within 2.65, 2.35 and 2.5 Å, and to H within 2.45, 2.2 and 2.25, and H to O within 1.3.", "film's_making": "The film is modelled by 7 cubic, periodic and stoichiometric cells of 174 atoms, with no surface and no hydrogen of their own. A learned potential cooled each from a melt, at 30 K/ps from 1,900 to 700 K, at no pressure. Most compositions were cooled more slowly, but those like this one then tend to crystallise. 1 more of this film's cells was dropped for beginning to crystallise. r²SCAN relaxed the cells to zero pressure, though a cube keeps a shear stress of about 1 GPa, and aged them: it put a vacancy (neutral, and +2) or a proton at each O, or a hydride beside each metal atom, relaxed, undid that and relaxed again, and kept any form that was over 0.04 eV lower with no O–O or metal–metal bond. A wider search can still find lower ones. A sputtered or ALD film isn't made so, and its structure may differ.", "known_errors": "An initial-state shift can have the wrong sign beside a defect: in our first 450 or so defects, r²SCAN's hole added 0.4 to 1.0 eV at a hydroxyl, and took 0.3 to 1.0 eV from a metal with trapped electrons, 0.2 ± 0.1 from a hydride's metal and 0.1 ± 0.2 from an O beside a vacancy. Beside a charged defect that was alone, with no free carriers, the shifts would be roughly 0.2 eV higher for each positive charge and lower for each negative one, which can be 100% of them, and that isn't added. The few drawn atoms leave the zero of the shifts with a hole unsure by about 0.04 eV, or 8% of a shift of 0.5 eV. In five defects' cells, a cutoff of 600 eV or four k-points moved r²SCAN's shifts by at most 0.01 eV, or 2% of their mean size. Between gases, such shifts were within about 5% of those of PySCF with all electrons, though each metal had only two or three gases. No larger cell was tried, and no second code has repeated a film.", "lab_check": "Against hydroxyls' measured O 1s shifts in eight crystalline hydroxides and oxyhydroxides, r²SCAN's were 14% (0.16 eV) off on average, mostly too small, which passes our bar of 25%. LAK's and HSE06's were 12% off. In amorphous InGaZnO₄, ZnGa₂O₄ and ZnAl₂O₄, seven separations of O 1s from a metal's line, less the same in that metal's own oxide, were 92% (0.23 eV) off in r²SCAN, which misses that bar, though the sources themselves scatter by 0.1 to 0.3 eV. The shifts of metal–metal bonds in GaSe and InSe had the right sign and were 33% too small, but are too few for a test. No shift at a vacancy or a hydride was checked.", "series": "XPS shifts: added H atoms in amorphous In–Zn oxide (In:Zn = 5:1)", "cell": {"name": "cell 4, site 123", "atoms_with_no_defect": "In60 Zn12 O102", "side_Å": 13.25, "film's_density_g/cm³": 6.63}, "charge": "−1", "hydrogen_is": "H on metal", "atoms_within_4_Å_of_the_defect_or_described_below,_by_their_numbers_in_this_cell,_xyz_in_Å": "H 174: 0.00 0.00 0.00; In 58: 0.62 0.46 1.65; In 47: 1.41 1.18 -1.33; In 13: -1.59 -0.95 -1.53; O 135: 0.01 0.41 -2.67; O 123: 2.19 1.68 0.54; O 141: -1.56 1.93 1.43; O 162: 1.12 -2.69 0.68; O 158: -0.12 -2.35 -1.94; O 86: 2.41 -0.63 -1.79; O 128: -3.05 -0.08 -0.39; O 77: 0.32 3.05 -0.69; O 155: 0.04 -0.75 3.16; O 88: 2.59 -0.58 2.24; In 18: 1.80 -2.79 -1.33; In 14: -3.31 0.91 1.39; O 157: 0.86 2.34 2.75; O 111: -2.24 -2.89 0.66; In 15: -1.69 3.43 -0.23; In 51: -0.49 -3.67 1.38", "about_this_form": ["This form came from a search for H on metal, which usually isn't the lowest at this charge: in r²SCAN a hydroxyl beside a metal–metal bond is often lower.", "The film doesn't go back once this defect is undone, so its changes include a lasting rearrangement."], "atoms": [{"line": "O 1s of atom 135", "is": "the most changed O within 4 Å", "neighbours_(and_how_many_O_each_metal_has)": "In at 2.09 Å (5 O), In at 2.12 Å (6 O), In at 2.20 Å (5 O), In at 2.39 Å (5 O)", "from_the_defect_Å": 2.7, "in_the_perfect_film": "In at 2.07 Å (5 O), In at 2.12 Å (6 O), In at 2.12 Å (6 O)", "moved_from_there_Å": 2.35, "initial-state_shift_in_r²SCAN_eV": 0.42, "of_which_the_change_from_the_perfect_film_eV": 0.65, "shift_with_the_hole_eV": {"r²SCAN": 0.39, "LAK": 0.38, "HSE06": 0.41}}, {"line": "In 3d of atom 58", "is": "the nearest metal to an H on metal", "neighbours": "O at 2.02, 2.19, 2.28, 2.30 and 2.64 Å; H at 1.83 Å; nearest metal In at 3.17 Å", "from_the_defect_Å": 1.83, "in_the_perfect_film": "O at 2.02, 2.07, 2.21, 2.27 and 2.36 Å; nearest metal In at 3.19 Å", "moved_from_there_Å": 0.15, "initial-state_shift_in_r²SCAN_eV": 0.49, "of_which_the_change_from_the_perfect_film_eV": 0.46, "shift_with_the_hole_eV": {"r²SCAN": 0.3, "LAK": 0.31, "HSE06": 0.32}}], "other_atoms_within_4_Å": {"columns": "the atom (and its neighbours), its distance from the defect in Å, its initial-state shift in r²SCAN, and the change in that from the perfect film, in eV", "rows": ["In 47 (5 O and 1 H, was 6 O) 2.27 -0.03 0.10", "In 13 (5 O and 1 H, was 6 O) 2.40 0.29 0.53", "O 123 (In4) 2.81 0.45 0.27", "O 141 (In4, was In3) 2.86 0.31 0.15", "O 162 (In3) 2.99 0.03 0.14", "O 158 (In3) 3.05 -0.06 0.28", "O 86 (In4) 3.06 0.25 0.24", "O 128 (In3, was In4) 3.08 -0.11 -0.04", "O 77 (In4) 3.15 0.44 0.23", "O 155 (In2Zn) 3.25 -0.33 0.14", "O 88 (In4) 3.48 0.11 0.20", "In 18 (6 O) 3.58 -0.02 0.16", "In 14 (4 O) 3.70 0.31 -0.34", "O 157 (In4) 3.71 0.25 0.26", "O 111 (In3, was In4) 3.72 0.25 -0.23", "In 15 (6 O) 3.83 -0.24 0.05", "In 51 (4 O) 3.95 0.21 0.03"]}, "initial-state_shifts_in_r²SCAN_of_the_cell's_102_O": {"mean_change_from_the_perfect_film_of_the_12_within_4_Å_eV": 0.19, "greatest_eV": {"here": 0.83, "at_the_same_sites_in_the_perfect_film": 0.88}, "number_over_+0.8_eV": {"here": 1, "at_the_same_sites_in_the_perfect_film": 1}}, "rough_addition_to_the_shifts_beside_the_defect_if_it_were_alone,_with_no_background_or_free_carriers,_as_a_point_charge_in_the_film's_calculated_static_permittivity_eV": -0.16, "mean_seconds_for_one_hole_on_16_vCPUs,_with_the_last_two_starting_from_r²SCAN's_orbitals": {"the start in PBEsol": 221, "r²SCAN": 363, "LAK": 500, "HSE06": 2097}, "run_times": ["r²SCAN ground state, with core levels and field gradients, in VASP, 2 runs (174 to 175 atoms): 573 to 601 s each on 16 vCPUs (AMD EPYC, Intel Xeon).", "single points with a core hole in r²SCAN, then LAK, then HSE06, in VASP, 2 runs (175 atoms): 2,952 to 3,412 s each on 16 vCPUs (Intel Xeon).", "LAK ground state, with core levels and field gradients, in VASP (175 atoms): 497 s on 16 vCPUs (AMD EPYC).", "HSE06 ground state, with core levels and field gradients, in VASP (175 atoms): 2,161 s on 16 vCPUs (AMD EPYC)."]}